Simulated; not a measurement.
{"formula": "Mg2Zr3Ag2", "space_group": "Cmmm", "property": "plasma frequency and Fermi velocity", "method": {"name": "r²SCAN", "program": "The DFT code and BoltzTraP2 26.3.1", "known_error": "In our tests on 28 metals, its plasma frequencies missed the measured ones by 13% in the median and were mostly too high, most of all in the magnets Fe and FeSn, at 1.7 and 2.6 times the measured."}, "notes": ["BoltzTraP2 interpolated the bands from 4460 irreducible k-points. The sums over the Fermi surface are at 300 K, without spin–orbit coupling. The plasma frequency is Drude's, unscreened. All electrons are taken to have one mean free path λ, which isn't calculated. Correlations that make electrons heavier are left out."], "structure": {"cell": {"a": 3.284, "b": 28.202, "c": 3.238}, "sites": [["Mg", "4i", 0, 0.2027, 0], ["Zr", "2c", 0.5, 0, 0.5], ["Zr", "4i", 0, 0.0759, 0], ["Ag", "4j", 0, 0.3558, 0.5]], "relaxed_in": "r²SCAN", "starting_structure": "a calculated one from the Alexandria database"}, "values": {"plasma_frequency_eV": 3.7, "rms_fermi_velocity_1e5_m_per_s": 4.34, "resistivity_times_mean_free_path_1e-16_ohm_m2": 17.3, "lowest_plasma_frequency_eV": 2.51, "highest_plasma_frequency_eV": 4.26, "resistivity_times_mean_free_path_along_best_axis_1e-16_ohm_m2": 13.7, "resistivity_times_mean_free_path_along_worst_axis_1e-16_ohm_m2": 32.9}, "ground_state": {"method": "r²SCAN", "program": "dft", "energy_above_hull_meV_per_atom": 74, "magnetic_order": "none"}, "notes_on_the_results": {"notes": ["The plasma frequency is 4.26 eV along a, 4.06 along c and 2.51 along b, with a root mean square of 3.70. On their own k-mesh, these sums have 0.59 states per eV and atom at the Fermi level.", "The resistivity times λ is 13.7 × 10⁻¹⁶ Ω m² along a, 14.2 along c and 32.9 along b, with a harmonic mean of 17.3."]}, "run_times": {"this_property": ["r²SCAN single point with band energies (7 atoms, 288 k-points, bands at 108 k-points): 18 s on 4 vCPUs (AMD EPYC).", "r²SCAN single point with band energies, 9 runs (7 atoms, 288 k-points): from 6 s (bands at 243 k-points) to 45 s (bands at 1,661 k-points) on 16 vCPUs, summing to 2.6 min.", "BoltzTraP2, band interpolation and Boltzmann transport, 4 runs (7 atoms, 5 bands): from 4 s (108 irreducible k-points) to 16 s (1,661 irreducible k-points) on 4 vCPUs (AMD EPYC), summing to 30 s.", "BoltzTraP2, band interpolation and Boltzmann transport (7 atoms, 5 bands, 4,460 irreducible k-points): 60 s on 32 vCPUs (AMD EPYC).", "Together these used 77 vCPU-minutes."]}}